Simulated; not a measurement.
{"formula": "NH4AlCl4", "space_group": "I4_1/a", "property": "relaxed structure and formation energy", "method": {"name": "r²SCAN+rVV10", "program": "dft", "known_error": "On molecular and organic crystals with hydrogen in our tests, none with a Hubbard U, it put 14 formation energies 0.1 eV per atom below their measured enthalpies, and made volumes 5% too small, on average. Its competing phases and elements may have used any of our builds. Put on one zero, their energies agreed within 0.13 meV per atom in nine of ten, but about one magnetic run in fifty ended in another state."}, "notes": ["A learned potential took the relaxation's first steps, and DFT finished it. No distortion of lower symmetry was looked for, except any that an order of spins or orbitals brings, so the crystal may be unstable against one.", "The hull is built from a list of measured and predicted phases of these elements, in the same method. Most of those were relaxed by a learned potential and then loosely by DFT, which in a few left the potential's cell as it was.", "The formation energy leaves out zero-point energy, which matters with so much hydrogen, and in our tests those of compounds rich in N–H bonds lay 0.06 to 0.19 eV per atom below their measured enthalpies.", "The cohesive energy is relative to free atoms, and not to free molecules.", "Our list of phases has no other structure of this formula, so none was compared.", "In a crystal of molecules, the gap in r²SCAN+rVV10 was typically 35 to 45% narrower than by G₀W₀ in our tests."], "values": {"formation_energy_eV_per_atom": -1.197, "energy_above_hull_meV_per_atom": 0, "cohesive_energy_eV_per_atom": 3.51, "band_gap_eV": 5.9, "gap_is_direct": false, "least_direct_gap_eV": 5.92, "density_g_per_cm3": 1.8, "volume_Å3_per_atom": 17.21, "magnetic_order": "none", "dimensions_of_bonding": 0, "is_polar": false, "nearest_neighbours_Å": {"N–H": 1.02, "Al–Cl": 2.15}, "neighbours": {"N": "4 H at 1.02 Å", "H": "1 N at 1.02 Å, facing 1 Cl at 2.37 Å (N–H···Cl 151°)", "Al": "4 Cl at 2.15 Å [AlCl₄ tetrahedron]", "Cl": "1 Al at 2.15 Å"}, "lowest_mixture_of_other_formulas": [{"formula": "NH4Cl", "space_group": "P-43m", "share_of_atoms": 0.6, "formation_energy_eV_per_atom": -0.706, "structure_is_from": "the Materials Project"}, {"formula": "AlCl3", "space_group": "C2/m", "share_of_atoms": 0.4, "formation_energy_eV_per_atom": -1.856, "structure_is_from": "the Materials Project"}], "energy_above_that_mixture_meV_per_atom": -31}, "structure": {"origin_choice": 2, "cell": {"a": 6.709, "c": 15.291}, "sites": [["N", "4a", 0, 0.25, 0.125], ["H", "16f", 0.0248, 0.1282, 0.164], ["Al", "4b", 0, 0.25, 0.625], ["Cl", "16f", 0.1321, 0.4826, 0.7026]], "relaxed_in": "r²SCAN+rVV10", "before_relaxation": {"source": "a calculated one, made by putting other elements into a structure from the Materials Project or the Crystallography Open Database and relaxing it with the learned potential PET-OMat", "space_group": "I4_1/a", "origin_choice": 2, "cell": {"a": 7.017, "c": 15.327}, "sites": [["N", "4a", 0, 0.25, 0.125], ["H", "16f", 0.007, 0.1305, 0.1644], ["Al", "4b", 0, 0.25, 0.625], ["Cl", "16f", 0.1166, 0.4788, 0.7031]]}}, "notes_on_the_results": {"notes": ["The strongest bonds, judged by their lengths, form separate NH₄ and AlCl₄ groups, and the shortest contact between those is H–Cl at 2.37 Å. Between atoms other than H it is N–Cl at 3.27 Å.", "The formation energy is relative to N₂ molecules, H₂ molecules, fcc Al and Cl₂ molecules.", "No moments survive from a start with parallel spins.", "The band gap is indirect, from a point near k = (0.13, 0.13, 0) to Γ. At their nearest, the two edges' k-points lie 0.17 Å⁻¹ apart. The least direct gap lies at Γ. Here k is in the reciprocal axes of the conventional cell."]}, "run_times": {"relaxation_and_ground_state": ["r²SCAN+rVV10 single point (20 atoms, 32 k-points, spin-polarised): 15 s on 4 vCPUs (Intel Xeon).", "r²SCAN+rVV10 relaxation, 2 runs (20 atoms): 9 s (32 k-points, 7 steps) and 10 s (128 k-points, 2 steps) on 16 vCPUs (Intel Xeon).", "r²SCAN+rVV10 single point with band energies (20 atoms, 32 k-points, bands at 35 k-points): 6 s on 16 vCPUs (Intel Xeon).", "r²SCAN+rVV10 single point with band energies (20 atoms, 32 k-points, bands at 13 k-points): 11 s on 4 vCPUs (Intel Xeon).", "Together these used 8.4 vCPU-minutes."]}}